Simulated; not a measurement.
{"fragment": "Cu(iPr-amd)", "formula": "CuC8H17N2", "abbreviations": {"iPr-amd": "N,N'-diisopropylacetamidinate, C8H17N2"}, "face": "θ-CuAl₂(001)", "about": "Part of a network of reactions for the thermal atomic layer deposition of CuAl2 on itself. The slab was cut from the crystal at rev-vdW-DF2's lattice (a = 6.044, c = 4.870 Å), and is 7.1 Å thick, with its lowest 55% of atoms held and Al outermost. In rev-vdW-DF2 it had the lowest surface energy of 29 endings of 9 low-index faces that aren't polar, each in its smallest cell, at chemical potentials midway between those of the film's equilibria with its two neighbouring solids. In rev-vdW-DF2's tests of this slab with Cl, CO and an adatom, a finer k-mesh than the energies' moved an energy of adsorption by up to 0.07 eV (5.8%), a wider cell (where the site was the same) by 0.02 eV (1.8%), and more held layers by 0.10 eV (8.0%), where the percentages are of those energies' mean size. The film is taken to be this form of the crystal, though it may grow in another, or be amorphous.", "method": "Plane-wave PAW DFT. rev-vdW-DF2 made the structures and vibrations, from starts that learned potentials proposed, and r²SCAN+rVV10, optB88-vdW and RPBE are single points on those structures. optB88-vdW is close kin to rev-vdW-DF2, so their agreement shows little, and RPBE has no dispersion, so it binds large fragments too weakly. A star marks what is adsorbed. Each fragment is alone in its cell on a clean face, where a film that grows is crowded and rough. Energies are electronic, with no zero-point energy unless they say so. The slab is Al80Cu30, with its lowest 60 atoms held, in a cell of 1.83 nm² by 25 Å, with a dipole correction. Its k-mesh is 2×2 shifted for structures and 3×3 for energies, which are extrapolated from a Gaussian smearing of 0.2 eV. Each energy had a search for lower electronic states. rev-vdW-DF2's also tested for a magnet, and the other methods have spin only where it found one. Free molecules and solids were relaxed in rev-vdW-DF2 too, in cells and meshes of their own, and each method has one cutoff for them and the slab. Atoms count as bonded within 1.22 times the sum of their covalent radii plus 0.1 Å, and hollows of different stacking aren't told apart. Wavenumbers are with the slab held still, so by the reduced mass the stretch of a bond to one of its atoms is too low, by up to about half where that atom is much the lighter.", "search": "The learned potential PET-MAD relaxed 112 starts, which were made by bringing the free molecule down onto the face, so a form that lies behind a barrier isn't among them. It then tried 96 changes to the lowest. Another learned potential relaxed 144 more starts. DFT relaxed 4 of the proposed structures.", "known_errors": ["Against 9 binding energies of H, O and small molecules on Ru, Rh and Ir, derived from measurements, the mean absolute error was 0.33 eV (29% of the mean size) in rev-vdW-DF2, 0.49 (43%) in r²SCAN+rVV10, 0.33 (29%) in optB88-vdW and 0.29 (25%) in RPBE. In rev-vdW-DF2, all of them were too strong. RPBE's error is mostly that of NH₃ and two alkanes, which it binds too weakly or not at all. In rev-vdW-DF2, 7 differences between them of over 0.2 eV (0.61 on average) were 25% off, and 100% had the right sign. So rev-vdW-DF2 missed our pass mark (0.2 eV and 25%, with differences under 50% off and 85% right in sign). Trends between faces are barely tested. No measured case had a halogen, a precursor or a large ligand, or was on Mo or a compound.", "In all 26 whole reactions that were checked against tabulated enthalpies (of metal halides, carbonyls and RuO₄), all four methods put the way from the gaseous precursor to the film too far uphill, by a mean 1.6 to 1.9 eV a molecule (47% to 57% of the mean size). Their spread doesn't show this error, and how it's shared among the steps is unknown.", "A random 75 early fragments were searched again, about three times as hard and from another seed. In rev-vdW-DF2 that found a state over 0.1 eV lower (3% of a mean formation energy) in 6 of them, by at most 0.8 eV. The larger ones among them had had about 50 to 65 starts on PET-MAD, where later ones have 112."], "adsorption_energy_eV": {"reaction": "Cu(iPr-amd)(g) → Cu(iPr-amd)*", "rev-vdW-DF2": -4.31, "r²SCAN+rVV10": -4.68, "optB88-vdW": -4.43, "RPBE": -2.87, "range": "1.81 eV, 44% of their mean size (0.37 eV without RPBE)", "signs": "agree"}, "formation_energy_eV": {"reaction": "Cu(solid) + 8 CH4(g) + 2 NH3(g) → Cu(iPr-amd)* + 10.5 H2(g)", "rev-vdW-DF2": 5.27, "r²SCAN+rVV10": 6.21, "optB88-vdW": 5.03, "RPBE": 7.99, "range": "2.96 eV, 48% of their mean size (1.18 eV without RPBE)", "signs": "agree"}, "desorption": {"about": "Whole, by detailed balance with an ideal gas, assuming that every collision sticks with no barrier, on 15 sites a nm². It may react sooner. The adsorbate's atoms vibrate harmonically on a rigid slab, with imaginary modes and those under 50 cm⁻¹ raised to that, which understates the entropy of what is loosely bound.", "°C": [200, 300, 400], "rev-vdW-DF2_zero_point_change_on_adsorbing_eV": 0.08, "free_energy_of_adsorption_at_10_Pa_eV": {"rev-vdW-DF2": [-2.72, -2.41, -2.1], "r²SCAN+rVV10": [-3.08, -2.77, -2.46], "optB88-vdW": [-2.84, -2.53, -2.21], "RPBE": [-1.28, -0.97, -0.66]}, "log10_rate_constant_per_s": {"rev-vdW-DF2": [-25.3, -17.5, -12.0], "r²SCAN+rVV10": [-29.1, -20.6, -14.7], "optB88-vdW": [-26.5, -18.5, -12.9], "RPBE": [-9.9, -4.8, -1.2], "range": [19.2, 15.8, 13.5], "range_without_RPBE": [3.8, 3.1, 2.7]}}, "in_rev-vdW-DF2": {"bonded": "Cu to 4 Al and 1 Cu; N to 1 Al", "bonds_to_the_slab_Å": {"Cu1–Cu(s)": [2.33], "Cu1–Al(s)": [2.52, 2.53, 2.57, 2.58], "N18–Al(s)": [1.97]}, "own_bonds_Å": {"C2–C6": 1.51, "Cu1–N7": 1.91, "C6–N7": 1.33, "N7–C8": 1.47, "C8–C10": 1.53, "C8–C14": 1.53, "C6–N18": 1.35, "N18–C19": 1.48, "C19–C21": 1.53, "C19–C25": 1.53}, "bader_charge_e": -1.28, "bader_charges_e": {"Cu1": -0.52, "C2": 0.02, "C6": 1.01, "N7": -1.12, "C8": 0.36, "C10": 0.02, "C14": 0.02, "N18": -1.35, "C19": 0.33, "C21": 0.01, "C25": 0.02}, "work_function_eV": {"clean": 4.06, "with_it": 3.44}, "d_band_centre_of_the_bonded_atoms_when_clean_eV": -3.83, "largest_move_of_a_slab_atom_Å": 0.69, "wavenumbers_cm-1": "37 46 57 64 79 96 108 114 139 145 160 168 177 196 206 231 242 261 306 320 353 390 415 425 463 491 521 586 686 779 832 864 895 897 917 923 927 993 1007 1043 1104 1108 1115 1136 1157 1168 1287 1294 1314 1334 1342 1346 1351 1361 1367 1410 1420 1423 1425 1429 1435 1440 1446 1448 1449 1462 1485 2786 2919 2926 2929 2940 2955 2964 2987 2992 2997 2999 3005 3009 3011 3014 3020 3143", "poses_and_their_eV_above_it_on_the_structures_mesh": [["Cu to 4 Al and 1 Cu; N to 1 Al", 0.0], ["Cu to 4 Al and 1 Cu; N to 1 Al", 0.02], ["Cu to 3 Al and 2 Cu; N to 1 Al", 0.31]], "structure_Å": "Cu1 0.00 0.00 1.28; C2 2.05 -0.59 4.95; H3 1.79 0.32 5.52; H4 3.09 -0.81 5.13; H5 1.45 -1.42 5.35; C6 1.74 -0.39 3.48; N7 0.47 -0.17 3.12; C8 -0.62 -0.20 4.11; H9 -0.21 -0.04 5.11; C10 -1.61 0.94 3.85; H11 -2.10 0.82 2.87; H12 -2.38 0.95 4.62; H13 -1.09 1.91 3.85; C14 -1.32 -1.57 4.08; H15 -0.61 -2.38 4.27; H16 -1.77 -1.74 3.08; H17 -2.12 -1.61 4.83; N18 2.71 -0.43 2.55; C19 4.15 -0.51 2.90; H20 4.65 -0.45 1.91; C21 4.62 -1.87 3.45; H22 4.18 -2.69 2.85; H23 4.37 -2.04 4.50; H24 5.71 -1.93 3.35; C25 4.68 0.70 3.68; H26 4.36 0.73 4.73; H27 4.35 1.63 3.19; H28 5.78 0.69 3.66; Cu(s) 0.19 0.03 -1.04; Al(s) 2.44 -0.17 0.62; Al(s) 0.25 -2.26 0.04; Al(s) 0.14 2.28 0.10; Al(s) -2.18 -0.07 0.01"}, "run_times": ["a search for a fragment's poses with the learned potential PET-MAD (138 atoms): 2,123 s on 16 vCPUs (Intel Xeon).", "relaxations with a learned potential, and not DFT (138 atoms): 40 s on one shared H100.", "rev-vdW-DF2 relaxation of a slab, 5 runs (110 to 138 atoms): 31 to 806 s each on 16 vCPUs (AMD EPYC, Intel Xeon).", "rev-vdW-DF2 single point on a slab, with a search for lower electronic states, 3 runs (110 to 138 atoms): 31 to 241 s each on 16 vCPUs (AMD EPYC).", "r²SCAN+rVV10 single point on a slab, with a search for lower electronic states, 2 runs (110 to 138 atoms): 165 to 340 s each on 16 vCPUs (AMD EPYC, Intel Xeon).", "optB88-vdW single point on a slab, with a search for lower electronic states, 2 runs (110 to 138 atoms): 66 to 240 s each on 16 vCPUs (AMD EPYC, Intel Xeon).", "RPBE single point on a slab, with a search for lower electronic states, 2 runs (110 to 138 atoms): 41 to 74 s each on 16 vCPUs (AMD EPYC).", "rev-vdW-DF2 force constants of an adsorbate by finite differences in the DFT code, 5 runs (138 atoms): 635 to 3,445 s each on 16 vCPUs (AMD EPYC, Intel Xeon)."]}